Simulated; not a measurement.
{"formula": "Na2Ni2FeO6", "space_group": "C2/m", "property": "magnetic ground state among collinear orders", "method": {"name": "r²SCAN+U (U = 2.4 eV on Ni and 2.5 eV on Fe)", "program": "dft", "known_error": "On oxides and halides with a U in our tests, it told rightly whether a magnet has a net moment or is an antiferromagnet in 158 of 184, missed measured ordered moments by 0.3 μB on average, and gave an order to 10 of 11 that really have none. Its competing phases and elements may have used any of our builds. Put on one zero, their energies agreed within 0.13 meV per atom in nine of ten, but about one magnetic run in fifty ended in another state."}, "notes": ["The moments are spins alone, and a site's is that within a sphere whose radius is about 0.4 of its atom's shortest bond.", "A label such as O1 counts that element's sites, in the structure's order.", "In our tests on oxides, the gap in r²SCAN with a U missed measured ones by 0.5 eV on average, and was about as often too wide as too narrow."], "caution": "Some of these results are doubtful; see the notes after them.", "values": {"magnetic_order": "antiferromagnetic", "kind_of_order_is_decided_in_this_method": false, "net_moment_μB_per_formula_unit": 0.0, "site_moments_μB": {"Ni": [0.97, -0.97], "Fe": [3.27, -3.27], "O1": [0.2, -0.2]}, "list_of_orders": [{"order": "the ground state's order (spins opposed in none of the Ni–Ni pairs at 2.75 Å, all of the Fe–Ni pairs at 2.81 Å, all at 2.97 Å, all at 5.55 Å, none at 5.60 Å and all of the Ni–Ni pairs at 5.76 Å)", "energy_meV_per_magnetic_atom": -33}, {"order": "Fe opposed to Ni (spins opposed in none of the Ni–Ni pairs at 2.75 Å, all of the Fe–Ni pairs at 2.81 Å, all at 2.97 Å, all at 5.55 Å, all at 5.60 Å and none of the Ni–Ni pairs at 5.76 Å)", "energy_meV_per_magnetic_atom": -32}, {"order": "spins opposed in all of the Ni–Ni pairs at 2.75 Å, all of the Fe–Ni pairs at 2.81 Å, half at 2.97 Å, none at 5.55 Å, half at 5.60 Å and all of the Ni–Ni pairs at 5.76 Å", "energy_meV_per_magnetic_atom": -28}, {"order": "parallel spins", "energy_meV_per_magnetic_atom": 0}]}, "structure": {"cell": {"a": 5.288, "b": 8.338, "c": 5.751, "beta": 110.55}, "sites": [["Na", "4g", 0, 0.175, 0], ["Ni", "4h", 0, 0.3352, 0.5], ["Fe", "2c", 0, 0, 0.5], ["O", "4i", 0.2802, 0, 0.3089], ["O", "8j", 0.2093, 0.1656, 0.6896]], "relaxed_in": "r²SCAN+U (U = 2.4 eV on Ni and 2.5 eV on Fe)", "starting_structure": "a calculated one from the Open Quantum Materials Database"}, "ground_state": {"method": "r²SCAN+U", "program": "dft", "energy_above_hull_meV_per_atom": 28}, "notes_on_the_results": {"notes": ["By their coarse meshes of k-points, the list's energies can be several meV off.", "The magnetic order is undecided, since the lowest states are too close to rank with confidence. One of them has a net moment of 2.0 μB per formula unit, and the values are for another. Spins are parallel out to 2.75 Å, and opposed in all of the Fe–Ni pairs at 2.80 Å and in all at 2.98 Å.", "This is the lowest state found from 13 collinear starts. The list's distances and energies, per Ni or Fe atom, are from rougher runs with fewer k-points, on the structure relaxed from parallel spins. With the two compared states relaxed and with the full k-points, this state lies 35 meV per Ni or Fe atom below parallel spins. The gap depends on the order: in r²SCAN+U and on the same k-points, another state, with a net moment of 2.0 μB per formula unit, has a gap that is 0.12 eV narrower. The list leaves out further states, from −28 up.", "The electrons with a U may settle in several states, and this is the lowest that a search found in this cell."]}}